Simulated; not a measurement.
{"formula": "MgCu5Al2", "space_group": "P4/mmm", "property": "electric field gradients and quadrupole couplings", "method": {"name": "r²SCAN", "program": "dft", "known_error": "In our tests on 74 crystals, 83 quadrupole couplings of various elements lay typically 10% from the measured ones, and within 25% four times in five, though small ones can be far off."}, "notes": ["The gradients are for atoms at rest. Vzz is the tensor's principal value of largest size. A coupling is the size of eQVzz/h, for the isotope's tabulated quadrupole moment Q (Stone, IAEA, INDC(NDS)-0833, 2021). A site's number counts its element's sites in the structure's order."], "caution": "Some of these results are doubtful; see the notes after them.", "values": {"sites": {"Mg": {"Vzz_1e21_V_per_m2": -0.29, "asymmetry": 0.0, "isotope": "25Mg", "quadrupole_coupling_size_MHz": 1.42, "highest_NQR_line_MHz": 0.426}, "Cu1": {"Vzz_1e21_V_per_m2": 0.95, "asymmetry": 0.0, "Vzz_axis": "along c", "isotope": "63Cu", "quadrupole_coupling_size_MHz": 5.05, "highest_NQR_line_MHz": 2.52}, "Cu2": {"Vzz_1e21_V_per_m2": -1.43, "asymmetry": 0.83, "Vzz_axis": "at right angles to c", "isotope": "63Cu", "quadrupole_coupling_size_MHz": 7.61, "highest_NQR_line_MHz": 4.22}, "Al1": {"Vzz_1e21_V_per_m2": -0.38, "asymmetry": 0.0, "isotope": "27Al", "quadrupole_coupling_size_MHz": 1.35, "highest_NQR_line_MHz": 0.405}, "Al2": {"Vzz_1e21_V_per_m2": 0.38, "asymmetry": 0.0, "isotope": "27Al", "quadrupole_coupling_size_MHz": 1.36, "highest_NQR_line_MHz": 0.409}}}, "structure": {"cell": {"a": 4.175, "c": 5.937}, "sites": [["Mg", "1a", 0, 0, 0], ["Cu", "1d", 0.5, 0.5, 0.5], ["Cu", "4i", 0, 0.5, 0.2631], ["Al", "1b", 0, 0, 0.5], ["Al", "1c", 0.5, 0.5, 0]], "relaxed_in": "r²SCAN", "starting_structure": "a calculated one from the Open Quantum Materials Database"}, "ground_state": {"method": "r²SCAN", "program": "dft", "energy_above_hull_meV_per_atom": 60, "magnetic_order": "none"}, "notes_on_the_results": {"notes": ["By Löwdin's projections, Cu1's d orbitals hold 9.77 electrons, and dxy + dx²−y² − (dxz + dyz)/2 − dz² is 0.00, with z along the axis of Vzz; Cu2's d orbitals hold 9.77 electrons, and dxy + dx²−y² − (dxz + dyz)/2 − dz² is 0.00, with z along the axis of Vzz. These counts move charge from anions to cations, so they compare only between sites with like neighbours, and to about 0.03 electron. A positive imbalance makes Vzz more positive, but uneven p orbitals, which aren't counted, often outweigh it.", "At Mg, Al1 and Al2, a coarser mesh of k-points may change the gradient by up to a quarter, or by 0.04 × 10²¹ V/m² where it is small.", "Where the asymmetry is near 1, Vzz's sign and axis say little."]}, "run_times": {"this_property": ["r²SCAN single point with electric field gradients (8 atoms, 3,872 k-points): 16 s on 16 vCPUs (AMD EPYC).", "r²SCAN single point with electric field gradients (8 atoms, 1,792 k-points): 29 s on 4 vCPUs (AMD EPYC).", "r²SCAN single point (8 atoms, 864 k-points): 23 s on 4 vCPUs (AMD EPYC).", "Together these used 7.7 vCPU-minutes."]}}